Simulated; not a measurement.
{"formula": "GdY15O24", "space_group": "C2", "property": "lattice thermal conductivity", "of": {"temperature_K": 600}, "method": {"name": "the phonons' Boltzmann equation with three-phonon, four-phonon and isotope scattering but none by spins, and wave-like tunnelling between branches, on forces from r²SCAN", "program": "The DFT code, phono3py 4.13 and FourPhonon 1.3, with our own scripts for the force constants", "known_error": "In our test of r²SCAN near 300 K on 44 crystals that are bonded in three dimensions, it lay typically 13% above single crystals' measured values and 50% above polycrystals', and one in ten was off by a factor of 2. None of those was a metal or a magnet, or held hydrogen."}, "notes": ["Gd and Y are ordered here on sites with like surroundings, over which a real sample may mix them at random. The conductivity is the ordered model's. Scattering by disorder is left out, so the disordered alloy's may be several times lower, above all where it mixes unlike masses.", "The conductivity is a mean over directions, for the perfect lattice as it is at 0 K, whether or not that survives to this temperature.", "The force constants were fitted to the forces in 142 randomly displaced supercells, with Born charges found by perturbation theory with PBEsol, on the crystal as relaxed in that.", "The forces are those of the ferromagnetic state that was calculated, at 0 K. Heat that the spins carry is left out, and so is their scattering of phonons. That scattering would lower the lattice's part, above all where the spins are disordered. In our test at 300 K, MnF₂, MnO and MnTe, and NiO and Fe₂O₃ with a U, came out at 0.7 to 1.4 times their measured conductivities, but Cr₂O₃ at 3.4 times.", "The strongest bonds set the cubic forces' share, which says little of a loosely held atom.", "The carriers' medians are weighted by the heat that each mode carries, and that of the free path needn't be the product of the other two. These medians follow whichever modes still carry the heat, so more scattering can raise them.", "Branches are counted from the lowest at each wavevector.", "The phonons' mesh has 150 wavevectors, and a listed mode's share of the heat is that of all its equivalent wavevectors together. The modes nearest Γ also stand for the longer waves that the mesh misses, so their shares, and those of the lowest frequencies, depend on the mesh.", "Tunnelling between branches is in the conductivity, and is left out of the shares of the heat and of the medians.", "An element's sites are numbered in the order in which the structure lists them.", "The heat capacity and the diffusivity too are the vibrations' alone.", "Wavevectors q are in the reciprocal axes of the conventional cell.", "The remaining notes are on the crystal's structure and ground state.", "The gap in r²SCAN is typically 20 to 30% too narrow, by our tests.", "r²SCAN can choose the wrong magnetic order, or give one to a crystal that really has none."], "caution": "The crystal's structure or ground state is in some doubt; see the notes after the results.", "structure": {"cell": {"a": 15.011, "b": 10.625, "c": 10.62, "beta": 134.96}, "sites": [["Gd", "2a", 0, -0.0004, 0], ["Y", "2a", 0, 0.5005, 0], ["Y", "2b", 0, 0.4352, 0.5], ["Y", "2b", 0, 0.9353, 0.5], ["Y", "4c", 0.0329, 0.2183, 0.7827], ["Y", "4c", 0.0325, 0.7172, 0.283], ["Y", "4c", 0.2494, 0.2171, 0.7489], ["Y", "4c", 0.2494, 0.4675, 0.5315], ["Y", "4c", 0.2498, 0.4679, 0.0327], ["Y", "4c", 0.2496, 0.7183, 0.7494], ["O", "4c", 0.1091, 0.0878, 0.7074], ["O", "4c", 0.1093, 0.3479, 0.0111], ["O", "4c", 0.1092, 0.5879, 0.5111], ["O", "4c", 0.1108, 0.8459, 0.2106], ["O", "4c", 0.1194, 0.3164, 0.4789], ["O", "4c", 0.1202, 0.6197, 0.9797], ["O", "4c", 0.12, 0.8165, 0.7607], ["O", "4c", 0.1213, 0.1201, 0.264], ["O", "4c", 0.1521, 0.3586, 0.7819], ["O", "4c", 0.1514, 0.5764, 0.2813], ["O", "4c", 0.1515, 0.8585, 0.5218], ["O", "4c", 0.1532, 0.0789, 0.0223]], "relaxed_in": "r²SCAN", "starting_structure": "a guess, made by putting other elements into another crystal's structure, and relaxing or resizing it with learned potentials"}, "values": {"conductivity_W_per_m_K": 5.5, "conductivity_by_axis_W_per_m_K": {"a": 5.3, "b": 5.4, "c": 5.5}, "principal_conductivities_W_per_m_K": [5.3, 5.4, 5.7], "isotopically_pure_conductivity_W_per_m_K": 5.5, "conductivity_in_100_nm_grains_W_per_m_K": 3.7, "conductivity_by_axis_within_one_100_nm_grain_W_per_m_K": {"a": 3.5, "b": 3.6, "c": 3.6}, "frequency_below_which_heat_is_carried_in_100_nm_grains_cm-1": {"50%": 69, "90%": 172}, "percent_of_heat_by_the_lowest_three_branches_in_100_nm_grains": 68, "lattice_thermal_diffusivity_mm2_per_s": 2.1, "isochoric_heat_capacity_MJ_per_m3_K": 2.61, "heat_carriers": {"median_free_path_nm": 57, "median_speed_km_per_s": 3.4, "median_lifetime_ps": 13, "percent_of_heat_capacity_that_carries_half_the_heat": 0.42}, "frequency_below_which_heat_is_carried_cm-1": {"50%": 59, "90%": 130}, "percent_of_heat_by_frequency_cm-1": {"0 to 40": 23, "40 to 60": 28, "60 to 80": 20, "80 to 100": 13, "100 to 120": 5, "120 to 140": 3, "140 to 160": 2, "160 to 180": 2, "180 to 200": 1, "over 200": 4}, "percent_of_heat_by_branch": {"1": 29, "2": 24, "3": 27, "4": 2, "5": 1, "6": 1, "7 to 120": 15}, "modes_that_carry_the_most_heat": [{"branch": 3, "at": "q = (0, 1/5, 0)", "equivalent_wavevectors": 2, "frequency_cm-1": 41, "speed_km_per_s": 6.5, "lifetime_ps": 37, "percent_of_heat": 4.4}, {"branch": 3, "at": "q = (1/3, 0, −1/5)", "equivalent_wavevectors": 2, "frequency_cm-1": 50, "speed_km_per_s": 6.5, "lifetime_ps": 21, "percent_of_heat": 3.3}, {"branch": 3, "at": "q = (1/3, 1/5, −1/5)", "equivalent_wavevectors": 4, "frequency_cm-1": 66, "speed_km_per_s": 6.5, "lifetime_ps": 12, "percent_of_heat": 3.0}, {"branch": 3, "at": "q = (0, 1/5, 1/5)", "equivalent_wavevectors": 4, "frequency_cm-1": 74, "speed_km_per_s": 6.5, "lifetime_ps": 9.9, "percent_of_heat": 2.8}, {"branch": 3, "at": "q = (0, 0, 1/5)", "equivalent_wavevectors": 2, "frequency_cm-1": 59, "speed_km_per_s": 6.5, "lifetime_ps": 15, "percent_of_heat": 2.7}, {"branch": 1, "at": "q = (1/3, 0, −1/5)", "equivalent_wavevectors": 2, "frequency_cm-1": 25, "speed_km_per_s": 3.4, "lifetime_ps": 64, "percent_of_heat": 2.7}, {"branch": 3, "at": "q = (1/3, 0, 0)", "equivalent_wavevectors": 2, "frequency_cm-1": 68, "speed_km_per_s": 6.3, "lifetime_ps": 17, "percent_of_heat": 2.6}, {"branch": 1, "at": "q = (1/3, 1/5, −1/5)", "equivalent_wavevectors": 4, "frequency_cm-1": 32, "speed_km_per_s": 3.2, "lifetime_ps": 40, "percent_of_heat": 2.5}], "heat_capacity_weighted_anharmonic_linewidth_percent_of_frequency": 3.0, "cubic_forces_at_classical_thermal_displacements_percent_of_harmonic": 20, "four_phonon_percent_of_heat_carrying_phonons_scattering": 4, "tunnelling_percent_of_conductivity": 16}, "ground_state": {"method": "r²SCAN", "program": "dft", "energy_above_hull_meV_per_atom": 0, "magnetic_order": "ferromagnetic", "kind_of_order_is_decided_in_this_method": false}, "notes_on_the_results": {"notes": ["The direction of the lowest principal value lies 9° from a.", "The conductivity would be 4% higher without four-phonon scattering, and unchanged in the relaxation-time approximation.", "Our own correction for the longest sound waves, which phono3py's mesh samples poorly, gives 16% of the conductivity.", "The grains' walls are taken to scatter every phonon. The conductivity in grains includes 0.89 W/(m K) of tunnelling, which was calculated again with the walls' scattering added to the modes' widths. The values by axis within one grain include tunnelling.", "Tunnelling isn't calculated again for the mean values without four-phonon scattering and with one isotope of each element, but is held at 0.88 W/(m K).", "By the fitted force constants, the lowest optical mode at Γ is 108 cm⁻¹, with 74% of its kinetic energy on Y (30% on Y9 and 26% on Y6) and 19% on Gd; and the lowest mode of the waves that double the cell, at q = (1/2, 1/2, 0), is 66 cm⁻¹, with 63% of its kinetic energy on Y (12% on Y4 and 10% on Y9), 22% on Gd and 16% on O. A mode can be low because its atoms are heavy, so these shares needn't show which atom is held most loosely.", "A separate calculation of its harmonic spectrum, by frozen waves, found no imaginary mode at its own wavevectors.", "The remaining notes are on the crystal's structure and ground state.", "The magnetic order is undecided, since the lowest states are too close to rank with confidence. The spins lie 9.2 Å or more apart and hardly couple, so they would be paramagnetic at all but the lowest temperatures."]}, "run_times": {"this_property": ["Drawing of randomly displaced supercells: 16 s on 4 vCPUs (AMD EPYC).", "r²SCAN single point, 146 runs (spin-polarised): from 23 s (120 atoms, 2 k-points) to 2.6 min (200 atoms, 4 k-points) on 16 vCPUs, summing to 2.9 h.", "PBEsol single point, 2 runs (40 atoms, spin-polarised): 35 s (24 k-points) and 59 s (4×4×4 k-mesh) on 16 vCPUs (AMD EPYC).", "PBEsol relaxation (40 atoms, 24 k-points, spin-polarised, 6 steps): 45 s on 16 vCPUs (AMD EPYC).", "PBEsol single point with band energies, 2 runs (40 atoms, 4×4×4 k-mesh, spin-polarised): 73 s (bands at 15 k-points) and 2.4 min (bands at 70 k-points) on 16 vCPUs (AMD EPYC).", "PBEsol DFPT permittivity and Born charges with their ground state (40 atoms, 24 k-points, further k-points of its own for the field's response, spin-polarised): 2.9 min on 16 vCPUs (AMD EPYC).", "phono3py and FourPhonon, phonon Boltzmann transport with three-phonon scattering and randomly sampled four-phonon processes, after a fit of force constants to given forces (40 atoms, 150 three-phonon q-points): 83 min on 16 vCPUs (Intel Xeon).", "Together these used 70 vCPU-hours."]}}